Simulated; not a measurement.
{"series": "Ions by the loss of X from RhX3, in the gas", "what_changes": "the ligand X", "about": "These values are gathered from the members' own records, and the series may have further members that aren't given here. A pair of members is compared in the methods that have both. The methods disagree on it if two put it in opposite orders, each by more than any stated margin, and it's otherwise too close to tell if one is within that margin. Signs are counted likewise. A percentage is null where the mean size is within the margin. Agreement between methods doesn't show that they're right.", "quantities": [{"quantity": "the threshold at 0 K of dissociative attachment, with the electron on what is lost, in eV", "methods_and_checks": ["A threshold is the least energy that an electron has to bring for the parts at rest, with no barrier or resonance calculated, and a negative one means that the step gives out energy. Single points in PySCF, in a triple-zeta basis with diffuse functions (quadruple zeta for CCSD(T)), on ωB97X-D3(BJ) structures, with a shared spin–orbit shift and, unless the value is vertical, zero-point energy. A member may never have been made. Each ion has the lowest form that any start reached. Other isomers weren't searched for, and may lie lower. Thresholds of attachment aren't checked against measurements."], "members": [{"member": "e⁻ + Rh(allyl)3 → Rh(allyl)2 + allyl⁻ (X = allyl, allyl)", "ωB97M-V": 1.55, "PBE0-D3(BJ)": 1.56, "r²SCAN-D4": 1.57, "B2GP-PLYP-D3(BJ)": 2.0}, {"member": "e⁻ + RhH3 → RhH2 + H⁻ (X = H)", "ωB97M-V": 2.04, "PBE0-D3(BJ)": 2.15, "r²SCAN-D4": 2.25, "B2GP-PLYP-D3(BJ)": 2.36, "CCSD(T)": 2.22}, {"member": "e⁻ + RhMe3 → RhMe2 + CH3⁻ (X = Me)", "ωB97M-V": 2.33, "PBE0-D3(BJ)": 2.45, "r²SCAN-D4": 2.58, "B2GP-PLYP-D3(BJ)": 2.58, "CCSD(T)": 2.5}, {"member": "e⁻ + RhF3 → RhF2 + F⁻ (X = F)", "ωB97M-V": -0.94, "PBE0-D3(BJ)": -0.7, "r²SCAN-D4": -0.19, "B2GP-PLYP-D3(BJ)": -0.89, "CCSD(T)": -0.83}, {"member": "e⁻ + RhCl3 → RhCl2 + Cl⁻ (X = Cl)", "note": "The methods disagree on the spin of RhCl3: the triplet is lower in PBE0-D3(BJ) and r²SCAN-D4, by up to 0.24 eV. The relaxed RhCl3 is taken as the singlet in every method. The methods disagree on the spin of RhCl3: the quintet is lower in r²SCAN-D4, by up to 0.02 eV. The relaxed RhCl3 is taken as the singlet in every method.", "ωB97M-V": -1.65, "PBE0-D3(BJ)": -1.52, "r²SCAN-D4": -1.26, "B2GP-PLYP-D3(BJ)": -1.27, "CCSD(T)": -1.46}, {"member": "e⁻ + RhBr3 → RhBr2 + Br⁻ (X = Br)", "note": "The methods disagree on the spin of RhBr3: the triplet is lower in PBE0-D3(BJ) and r²SCAN-D4, by up to 0.19 eV. The relaxed RhBr3 is taken as the singlet in every method. The methods disagree on the spin of RhBr3: the quintet is lower in r²SCAN-D4, by up to 0.06 eV. The relaxed RhBr3 is taken as the singlet in every method.", "ωB97M-V": -1.66, "PBE0-D3(BJ)": -1.54, "r²SCAN-D4": -1.33, "B2GP-PLYP-D3(BJ)": -1.08, "CCSD(T)": -1.41}, {"member": "e⁻ + RhI3 → RhI2 + I⁻ (X = I)", "note": "The methods disagree on the spin of RhI3: the triplet is lower in r²SCAN-D4, by up to 0.04 eV. The relaxed RhI3 is taken as the singlet in every method. The methods disagree on the spin of RhI2: the doublet is lower in B2GP-PLYP-D3(BJ), by up to 0.07 eV. The relaxed RhI2 is taken as the quartet in every method. Its own record has more doubts.", "ωB97M-V": -1.52, "PBE0-D3(BJ)": -1.42, "r²SCAN-D4": -1.31, "B2GP-PLYP-D3(BJ)": -0.64, "CCSD(T)": -1.19}, {"member": "e⁻ + Rh(NH2)3 → Rh(NH2)2 + NH2⁻ (X = NH2, amido)", "ωB97M-V": 2.03, "PBE0-D3(BJ)": 2.32, "r²SCAN-D4": 2.52, "B2GP-PLYP-D3(BJ)": 2.4, "CCSD(T)": 2.26}, {"member": "e⁻ + Rh(NMe2)3 → Rh(NMe2)2 + NMe2⁻ (X = NMe2, dimethylamido)", "ωB97M-V": 1.8, "PBE0-D3(BJ)": 2.0, "r²SCAN-D4": 2.15, "B2GP-PLYP-D3(BJ)": 2.28}, {"member": "e⁻ + Rh(OH)3 → Rh(OH)2 + OH⁻ (X = OH, hydroxo)", "ωB97M-V": 0.83, "PBE0-D3(BJ)": 1.06, "r²SCAN-D4": 1.47, "B2GP-PLYP-D3(BJ)": 1.13, "CCSD(T)": 1.12}, {"member": "e⁻ + Rh(OMe)3 → Rh(OMe)2 + OCH3⁻ (X = OMe, methoxo)", "note": "Rh(OMe)2 has 2 further Rh–C contacts at a bonding distance (2.25 Å) and 2 further Rh–H contacts at a bonding distance (1.78 Å).", "ωB97M-V": 0.56, "PBE0-D3(BJ)": 0.72, "r²SCAN-D4": 0.98, "B2GP-PLYP-D3(BJ)": 0.98, "CCSD(T)": 0.84}, {"member": "e⁻ + Rh(O2CH)3 → Rh(O2CH)2 + O2CH⁻ (X = O2CH, formato)", "ωB97M-V": -0.55, "PBE0-D3(BJ)": -0.5, "r²SCAN-D4": -0.12, "B2GP-PLYP-D3(BJ)": -0.47}, {"member": "e⁻ + Rh(OAc)3 → Rh(OAc)2 + OAc⁻ (X = OAc, acetato)", "ωB97M-V": -0.22, "PBE0-D3(BJ)": -0.16, "r²SCAN-D4": 0.19, "B2GP-PLYP-D3(BJ)": -0.13}, {"member": "e⁻ + Rh(acac)3 → Rh(acac)2 + acac⁻ (X = acac, acetylacetonato)", "ωB97M-V": 0.13, "PBE0-D3(BJ)": 0.17, "r²SCAN-D4": 0.52, "B2GP-PLYP-D3(BJ)": 0.32}], "agreement": {"margin": 0.05, "all methods": {"on_each_member's_sign": {"agree": 13, "disagree": 1}, "on_each_pair's_order": {"agree": 86, "disagree": 2, "too_close_to_tell": 3}}, "PBE0-D3(BJ) against ωB97M-V": {"on_each_member's_sign": {"agree": 14, "disagree": 0}, "on_each_pair's_order": {"agree": 89, "disagree": 0, "too_close_to_tell": 2}, "mean_difference": 0.133, "mean_absolute_difference_as_percent_of_the_mean_size": 10.4, "mean_absolute_difference_in_changes_between_members_as_percent_of_their_mean_size": 5.6}, "r²SCAN-D4 against ωB97M-V": {"on_each_member's_sign": {"agree": 13, "disagree": 1}, "on_each_pair's_order": {"agree": 87, "disagree": 0, "too_close_to_tell": 4}, "mean_difference": 0.378, "mean_absolute_difference_as_percent_of_the_mean_size": 29.7, "mean_absolute_difference_in_changes_between_members_as_percent_of_their_mean_size": 11.8}, "B2GP-PLYP-D3(BJ) against ωB97M-V": {"on_each_member's_sign": {"agree": 14, "disagree": 0}, "on_each_pair's_order": {"agree": 88, "disagree": 1, "too_close_to_tell": 2}, "mean_difference": 0.346, "mean_absolute_difference_as_percent_of_the_mean_size": 27.2, "mean_absolute_difference_in_changes_between_members_as_percent_of_their_mean_size": 14.4}, "CCSD(T) against ωB97M-V": {"on_each_member's_sign": {"agree": 9, "disagree": 0}, "on_each_pair's_order": {"agree": 34, "disagree": 0, "too_close_to_tell": 2}, "mean_difference": 0.226, "mean_absolute_difference_as_percent_of_the_mean_size": 15.0, "mean_absolute_difference_in_changes_between_members_as_percent_of_their_mean_size": 4.2}}}, {"quantity": "the threshold at 0 K of dissociative ionisation, in eV", "methods_and_checks": ["A threshold is the least energy that an electron has to bring for the parts at rest, with no barrier or resonance calculated, and a negative one means that the step gives out energy. Single points in PySCF, in a triple-zeta basis with diffuse functions (quadruple zeta for CCSD(T)), on ωB97X-D3(BJ) structures, with a shared spin–orbit shift and, unless the value is vertical, zero-point energy. A member may never have been made. Each ion has the lowest form that any start reached. Other isomers weren't searched for, and may lie lower. The check that follows covers only the members that are marked as within it. On 16 measured thresholds of dissociative ionisation (of halomethanes, three hydrides and three carbonyls), ωB97M-V is off by a mean of 0.25 eV (2.1%), which passes the limit of 3% that was set beforehand, as do its trends."], "members": [{"member": "e⁻ + Rh(allyl)3 → Rh(allyl)2⁺ + allyl + 2 e⁻ (X = allyl, allyl)", "ωB97M-V": 8.31, "PBE0-D3(BJ)": 8.26, "r²SCAN-D4": 8.24, "B2GP-PLYP-D3(BJ)": 8.56}, {"member": "e⁻ + RhMe3 → RhMe2⁺ + CH3 + 2 e⁻ (X = Me)", "note": "The methods disagree on the spin of RhMe2⁺: the singlet is lower in ωB97M-V, by up to 0.06 eV. The relaxed RhMe2⁺ is taken as the triplet in every method.", "ωB97M-V": 10.4, "PBE0-D3(BJ)": 10.28, "r²SCAN-D4": 10.28, "B2GP-PLYP-D3(BJ)": 10.51, "CCSD(T)": 10.54}, {"member": "e⁻ + RhF3 → RhF2⁺ + F + 2 e⁻ (X = F)", "ωB97M-V": 13.18, "PBE0-D3(BJ)": 13.21, "r²SCAN-D4": 13.59, "B2GP-PLYP-D3(BJ)": 13.23, "CCSD(T)": 13.34}, {"member": "e⁻ + RhCl3 → RhCl2⁺ + Cl + 2 e⁻ (X = Cl)", "note": "The methods disagree on the spin of RhCl3: the triplet is lower in PBE0-D3(BJ) and r²SCAN-D4, by up to 0.24 eV. The relaxed RhCl3 is taken as the singlet in every method. The methods disagree on the spin of RhCl3: the quintet is lower in r²SCAN-D4, by up to 0.02 eV. The relaxed RhCl3 is taken as the singlet in every method. Its own record has more doubts.", "ωB97M-V": 12.28, "PBE0-D3(BJ)": 12.0, "r²SCAN-D4": 11.99, "B2GP-PLYP-D3(BJ)": 12.15, "CCSD(T)": 12.19}, {"member": "e⁻ + RhBr3 → RhBr2⁺ + Br + 2 e⁻ (X = Br)", "note": "The methods disagree on the spin of RhBr3: the triplet is lower in PBE0-D3(BJ) and r²SCAN-D4, by up to 0.19 eV. The relaxed RhBr3 is taken as the singlet in every method. The methods disagree on the spin of RhBr3: the quintet is lower in r²SCAN-D4, by up to 0.06 eV. The relaxed RhBr3 is taken as the singlet in every method. Its own record has more doubts.", "ωB97M-V": 11.25, "PBE0-D3(BJ)": 11.26, "r²SCAN-D4": 11.35, "B2GP-PLYP-D3(BJ)": 11.64, "CCSD(T)": 11.34}, {"member": "e⁻ + RhI3 → RhI2⁺ (rearranged) + I + 2 e⁻ (X = I)", "note": "RhI2⁺ has 1 new I–I contact at a bonding distance (2.68 Å). So this value isn't comparable with an intact ion's. The methods disagree on the spin of RhI3: the triplet is lower in r²SCAN-D4, by up to 0.04 eV. The relaxed RhI3 is taken as the singlet in every method. ωB97M-V is 0.50 eV from CCSD(T) for this value, so the main value is unsure. Its own record has more doubts.", "ωB97M-V": 10.0, "PBE0-D3(BJ)": 10.34, "r²SCAN-D4": 10.77, "B2GP-PLYP-D3(BJ)": 10.87, "CCSD(T)": 10.5}, {"member": "e⁻ + Rh(NH2)3 → Rh(NH2)2⁺ + NH2 + 2 e⁻ (X = NH2, amido)", "note": "The methods disagree on the spin of Rh(NH2)2⁺: the triplet is lower in r²SCAN-D4 and B2GP-PLYP-D3(BJ), by up to 0.15 eV. The relaxed Rh(NH2)2⁺ is taken as the singlet in every method. In ωB97M-V, Rh(NH2)2⁺ is a mixture of spins (⟨S²⟩ is 0.66, against 0.00 for a pure singlet), and no energy is corrected for that.", "ωB97M-V": 10.48, "PBE0-D3(BJ)": 10.48, "r²SCAN-D4": 10.56, "B2GP-PLYP-D3(BJ)": 10.99, "CCSD(T)": 10.76}, {"member": "e⁻ + Rh(NMe2)3 → Rh(NMe2)2⁺ + NMe2 + 2 e⁻ (X = NMe2, dimethylamido)", "note": "The methods disagree on the spin of Rh(NMe2)2⁺: the triplet is lower in B2GP-PLYP-D3(BJ), by up to 0.07 eV. The relaxed Rh(NMe2)2⁺ is taken as the singlet in every method. The double hybrid lies 0.84 eV outside the other functionals' range for this value. Either side may be wrong, as where one determinant describes a species badly. Its own record has more doubts.", "ωB97M-V": 9.03, "PBE0-D3(BJ)": 8.99, "r²SCAN-D4": 9.03, "B2GP-PLYP-D3(BJ)": 9.88}, {"member": "e⁻ + Rh(OH)3 → Rh(OH)2⁺ + OH + 2 e⁻ (X = OH, hydroxo)", "note": "The triplet of Rh(OH)2⁺ lies too close to its singlet to be sure of its spin.", "ωB97M-V": 11.69, "PBE0-D3(BJ)": 11.8, "r²SCAN-D4": 12.0, "B2GP-PLYP-D3(BJ)": 11.88, "CCSD(T)": 11.9}, {"member": "e⁻ + Rh(OMe)3 → Rh(OMe)2⁺ (rearranged) + OCH3 + 2 e⁻ (X = OMe, methoxo)", "note": "Rh(OMe)2⁺ has 2 stretched or broken C–H bonds (2.49, 3.03 Å). So this value isn't comparable with an intact ion's.", "ωB97M-V": 9.01, "PBE0-D3(BJ)": 9.31, "r²SCAN-D4": 9.48, "B2GP-PLYP-D3(BJ)": 9.33, "CCSD(T)": 9.32}, {"member": "e⁻ + Rh(O2CH)3 → Rh(O2CH)2⁺ + O2CH + 2 e⁻ (X = O2CH, formato)", "note": "The methods disagree on the spin of Rh(O2CH)2⁺: the triplet is lower in PBE0-D3(BJ) and r²SCAN-D4, by up to 0.16 eV. The relaxed Rh(O2CH)2⁺ is taken as the singlet in every method.", "ωB97M-V": 12.28, "PBE0-D3(BJ)": 12.06, "r²SCAN-D4": 12.08, "B2GP-PLYP-D3(BJ)": 12.34}, {"member": "e⁻ + Rh(OAc)3 → Rh(OAc)2⁺ + OAc + 2 e⁻ (X = OAc, acetato)", "note": "The methods disagree on the spin of Rh(OAc)2⁺: the triplet is lower in PBE0-D3(BJ) and r²SCAN-D4, by up to 0.13 eV. The relaxed Rh(OAc)2⁺ is taken as the singlet in every method.", "ωB97M-V": 11.67, "PBE0-D3(BJ)": 11.38, "r²SCAN-D4": 11.35, "B2GP-PLYP-D3(BJ)": 11.55}, {"member": "e⁻ + Rh(acac)3 → Rh(acac)2⁺ + acac + 2 e⁻ (X = acac, acetylacetonato)", "note": "The methods disagree on the spin of Rh(acac)2⁺: the triplet is lower in PBE0-D3(BJ) and r²SCAN-D4, by up to 0.16 eV. The relaxed Rh(acac)2⁺ is taken as the singlet in every method.", "ωB97M-V": 10.37, "PBE0-D3(BJ)": 10.2, "r²SCAN-D4": 10.33, "B2GP-PLYP-D3(BJ)": 10.47}], "agreement": {"margin": 0.05, "all methods": {"on_each_member's_sign": {"agree": 13, "disagree": 0}, "on_each_pair's_order": {"agree": 69, "disagree": 5, "too_close_to_tell": 4}}, "PBE0-D3(BJ) against ωB97M-V": {"on_each_member's_sign": {"agree": 13, "disagree": 0}, "on_each_pair's_order": {"agree": 72, "disagree": 2, "too_close_to_tell": 4}, "mean_difference": -0.0292, "mean_absolute_difference_as_percent_of_the_mean_size": 1.4, "mean_absolute_difference_in_changes_between_members_as_percent_of_their_mean_size": 13.3}, "r²SCAN-D4 against ωB97M-V": {"on_each_member's_sign": {"agree": 13, "disagree": 0}, "on_each_pair's_order": {"agree": 69, "disagree": 3, "too_close_to_tell": 6}, "mean_difference": 0.0846, "mean_absolute_difference_as_percent_of_the_mean_size": 2.3, "mean_absolute_difference_in_changes_between_members_as_percent_of_their_mean_size": 21.7}, "B2GP-PLYP-D3(BJ) against ωB97M-V": {"on_each_member's_sign": {"agree": 13, "disagree": 0}, "on_each_pair's_order": {"agree": 71, "disagree": 3, "too_close_to_tell": 4}, "mean_difference": 0.265, "mean_absolute_difference_as_percent_of_the_mean_size": 2.8, "mean_absolute_difference_in_changes_between_members_as_percent_of_their_mean_size": 21.3}, "CCSD(T) against ωB97M-V": {"on_each_member's_sign": {"agree": 8, "disagree": 0}, "on_each_pair's_order": {"agree": 27, "disagree": 0, "too_close_to_tell": 1}, "mean_difference": 0.2, "mean_absolute_difference_as_percent_of_the_mean_size": 2.0, "mean_absolute_difference_in_changes_between_members_as_percent_of_their_mean_size": 12.6}}}, {"quantity": "the threshold at 0 K of dissociative attachment, with the electron on what remains, in eV", "methods_and_checks": ["A threshold is the least energy that an electron has to bring for the parts at rest, with no barrier or resonance calculated, and a negative one means that the step gives out energy. Single points in PySCF, in a triple-zeta basis with diffuse functions (quadruple zeta for CCSD(T)), on ωB97X-D3(BJ) structures, with a shared spin–orbit shift and, unless the value is vertical, zero-point energy. A member may never have been made. Each ion has the lowest form that any start reached. Other isomers weren't searched for, and may lie lower. Thresholds of attachment aren't checked against measurements."], "members": [{"member": "e⁻ + Rh(allyl)3 → Rh(allyl)2⁻ + allyl (X = allyl, allyl)", "ωB97M-V": 0.57, "PBE0-D3(BJ)": 0.53, "r²SCAN-D4": 0.47, "B2GP-PLYP-D3(BJ)": 0.75}, {"member": "e⁻ + RhMe3 → RhMe2⁻ + CH3 (X = Me)", "ωB97M-V": 1.55, "PBE0-D3(BJ)": 1.56, "r²SCAN-D4": 1.48, "B2GP-PLYP-D3(BJ)": 1.45, "CCSD(T)": 1.46}, {"member": "e⁻ + RhF3 → RhF2⁻ + F (X = F)", "ωB97M-V": -0.11, "PBE0-D3(BJ)": 0.1, "r²SCAN-D4": 0.54, "B2GP-PLYP-D3(BJ)": -0.17, "CCSD(T)": -0.15}, {"member": "e⁻ + RhCl3 → RhCl2⁻ + Cl (X = Cl)", "note": "The methods disagree on the spin of RhCl3: the triplet is lower in PBE0-D3(BJ) and r²SCAN-D4, by up to 0.24 eV. The relaxed RhCl3 is taken as the singlet in every method. The methods disagree on the spin of RhCl3: the quintet is lower in r²SCAN-D4, by up to 0.02 eV. The relaxed RhCl3 is taken as the singlet in every method.", "ωB97M-V": -1.44, "PBE0-D3(BJ)": -1.17, "r²SCAN-D4": -0.87, "B2GP-PLYP-D3(BJ)": -1.22, "CCSD(T)": -1.32}, {"member": "e⁻ + RhBr3 → RhBr2⁻ + Br (X = Br)", "note": "The methods disagree on the spin of RhBr3: the triplet is lower in PBE0-D3(BJ) and r²SCAN-D4, by up to 0.19 eV. The relaxed RhBr3 is taken as the singlet in every method. The methods disagree on the spin of RhBr3: the quintet is lower in r²SCAN-D4, by up to 0.06 eV. The relaxed RhBr3 is taken as the singlet in every method.", "ωB97M-V": -1.98, "PBE0-D3(BJ)": -1.59, "r²SCAN-D4": -1.27, "B2GP-PLYP-D3(BJ)": -1.44}, {"member": "e⁻ + RhI3 → RhI2⁻ + I (X = I)", "note": "The methods disagree on the spin of RhI3: the triplet is lower in r²SCAN-D4, by up to 0.04 eV. The relaxed RhI3 is taken as the singlet in every method. ωB97M-V is 0.49 eV from CCSD(T) for this value, so the main value is unsure. Its own record has more doubts.", "ωB97M-V": -2.32, "PBE0-D3(BJ)": -1.85, "r²SCAN-D4": -1.62, "B2GP-PLYP-D3(BJ)": -1.42, "CCSD(T)": -1.83}, {"member": "e⁻ + Rh(NH2)3 → Rh(NH2)2⁻ + NH2 (X = NH2, amido)", "note": "The methods disagree on the spin of Rh(NH2)2⁻: in CCSD(T) the singlet, at the neutral's structure, is 0.18 eV below the relaxed triplet that is given, in electronic energy. The methods disagree on the spin of Rh(NH2)2⁻: the singlet is lower in r²SCAN-D4, by up to 0.02 eV. The relaxed Rh(NH2)2⁻ is taken as the triplet in every method.", "ωB97M-V": 1.44, "PBE0-D3(BJ)": 1.71, "r²SCAN-D4": 1.88, "B2GP-PLYP-D3(BJ)": 1.81}, {"member": "e⁻ + Rh(NMe2)3 → Rh(NMe2)2⁻ + NMe2 (X = NMe2, dimethylamido)", "note": "The methods disagree on the spin of Rh(NMe2)2⁻: the triplet is lower in ωB97M-V, by up to 0.03 eV. The relaxed Rh(NMe2)2⁻ is taken as the singlet in every method. In ωB97M-V, Rh(NMe2)2⁻ is a mixture of spins (⟨S²⟩ is 0.53, against 0.00 for a pure singlet), and no energy is corrected for that.", "ωB97M-V": 1.21, "PBE0-D3(BJ)": 1.44, "r²SCAN-D4": 1.55, "B2GP-PLYP-D3(BJ)": 1.88}, {"member": "e⁻ + Rh(OH)3 → Rh(OH)2⁻ + OH (X = OH, hydroxo)", "ωB97M-V": 0.6, "PBE0-D3(BJ)": 0.81, "r²SCAN-D4": 1.13, "B2GP-PLYP-D3(BJ)": 0.81, "CCSD(T)": 0.77}, {"member": "e⁻ + Rh(OMe)3 → Rh(OMe)2⁻ (rearranged) + OCH3 (X = OMe, methoxo)", "note": "Rh(OMe)2⁻ has 2 stretched or broken Rh–H bonds (3.27, 3.29 Å). So this value isn't comparable with an intact ion's. ωB97M-V is 0.42 eV from CCSD(T) for this value, so the main value is unsure. CCSD(T) is unsure, since its triples move it by 0.63 eV for this value.", "ωB97M-V": 0.25, "PBE0-D3(BJ)": 0.45, "r²SCAN-D4": 0.85, "B2GP-PLYP-D3(BJ)": 0.69, "CCSD(T)": 0.66}, {"member": "e⁻ + Rh(O2CH)3 → Rh(O2CH)2⁻ + O2CH (X = O2CH, formato)", "ωB97M-V": 0.94, "PBE0-D3(BJ)": 1.0, "r²SCAN-D4": 1.27, "B2GP-PLYP-D3(BJ)": 1.1}, {"member": "e⁻ + Rh(OAc)3 → Rh(OAc)2⁻ + OAc (X = OAc, acetato)", "ωB97M-V": 1.31, "PBE0-D3(BJ)": 1.35, "r²SCAN-D4": 1.57, "B2GP-PLYP-D3(BJ)": 1.29}, {"member": "e⁻ + Rh(acac)3 → Rh(acac)2⁻ + acac (X = acac, acetylacetonato)", "ωB97M-V": 1.41, "PBE0-D3(BJ)": 1.44, "B2GP-PLYP-D3(BJ)": 1.45}]}]}